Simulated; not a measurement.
{"formula": "BaCaZr2O6", "space_group": "Imm2", "property": "second-order optical susceptibility", "method": {"name": "r²SCAN perturbation theory to third order, for the electrons at low frequency with the ions held", "program": "The DFT code, with our own scripts for the figures over directions", "known_error": "In our tests on 17 crystals with gaps over 1.5 eV in r²SCAN, a main entry was typically 15% from the one measured with infrared light and at worst 3 times it, in NaNO₂, and small entries were far rougher."}, "notes": ["The response has local fields but no excitons, and keeps r²SCAN's own gap, which is about 4.3 eV on its k-mesh, though a mesh can miss the band edges.", "d is half of χ⁽²⁾, in Voigt's notation with x, y and z along a, b and c. Symmetry, and Kleinman's at low frequency, gives the entries that aren't listed, and all change sign in the inverted crystal.", "A powder's d is Kurtz and Perry's root mean square over orientations, which ignores phase matching. The largest d is a size, without its sign.", "Miller's ratio is the powder's d over the cube of the mean linear susceptibility.", "The remaining notes are on the crystal's structure and ground state.", "The gap in r²SCAN is typically 20 to 30% too narrow, by our tests."], "caution": "Some of these results are doubtful; see the notes after them.", "values": {"powder_d_pm_per_V": 1.45, "largest_d_with_pump_and_harmonic_polarised_alike_pm_per_V": 3.12, "light_polarised_for_that_d": "along c", "d_pm_per_V": {"d33": -3.12, "d31": 1.28, "d32": 0.92}, "refractive_indices_for_light_polarised": {"along a": 2.096, "along b": 2.096, "along c": 2.094}, "miller_ratio_pm_per_V": 0.037}, "structure": {"cell": {"a": 5.873, "b": 8.176, "c": 5.823}, "sites": [["Ba", "2a", 0, 0, 0], ["Ca", "2b", 0, 0.5, 0.0279], ["Zr", "4d", 0, 0.2506, 0.5037], ["O", "2a", 0, 0, 0.4438], ["O", "2b", 0, 0.5, 0.6095], ["O", "8e", 0.2332, 0.2955, 0.2328]], "relaxed_in": "r²SCAN", "starting_structure": "a calculated one from the Materials Project"}, "ground_state": {"method": "r²SCAN", "program": "dft", "energy_above_hull_meV_per_atom": 44, "magnetic_order": "none"}, "notes_on_the_results": {"notes": ["A vibration at Γ is imaginary, at 69i cm⁻¹, so in r²SCAN the crystal would distort, unless zero-point motion or heat holds it. The values are for the structure as it stands.", "The remaining notes are on the crystal's structure and ground state.", "Learned potentials relaxed some other structures of this formula and put them higher, and DFT didn't calculate them, so one may still be lower."]}, "run_times": {"this_property": ["r²SCAN DFPT Raman tensors and χ⁽²⁾ with their ground state (10 atoms, 3×3×3 k-mesh, 4×4×4 k-mesh for the density and further k-points of its own for the field's response): 1.8 min on 16 vCPUs (Intel Xeon)."]}}